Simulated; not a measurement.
{"formula": "Bi2Ge3O9", "space_group": "P6_3/m", "property": "large polarons", "method": {"name": "r²SCAN, by Fröhlich's model and Feynman's solution of it, from the band masses, the Born charges and the vibrations at Γ", "program": "dft", "known_error": "In our tests on six simple semiconductors and halides, the electrons' coupling lay within 20% of the value that follows from measurements in five (listed by Devreese, arXiv:cond-mat/0004497) and was half of it in CuCl (whose measured phonon we took from memory), and holes, edges of d or f bands and compounds of Pb, Bi or Po weren't tested."}, "notes": ["Spin–orbit coupling is left out. Where the edge is made of the p, d or f levels of Bi, it can change a mass severalfold, and the other values change with the mass.", "Masses are in electron masses, at the polar phonons' energy from each band edge, and α is the Fröhlich coupling. The model leaves out short-range forces, which can trap a carrier whatever its α.", "The remaining notes are on the crystal's structure and ground state.", "With spin–orbit coupling a gap in r²SCAN is usually too narrow, so it needn't be nearer the real one than the gap without."], "structure": {"cell": {"a": 7.002, "c": 9.903}, "sites": [["Bi", "4f", "1/3", "2/3", 0.0265], ["Ge", "6h", 0.2915, 0.0746, 0.25], ["O", "6h", 0.0663, 0.7999, 0.25], ["O", "12i", 0.0787, 0.6507, 0.603]], "relaxed_in": "r²SCAN", "starting_structure": "a measured one from the Crystallography Open Database"}, "values": {"electron_frohlich_coupling": 2.71, "electron_polaron_binding_meV": 152, "electron_polaron_mass_m_e": 1.5, "hole_frohlich_coupling": 3.71, "hole_polaron_binding_meV": 212, "hole_polaron_mass_m_e": 3.8, "mean_longitudinal_polar_phonon_meV": 54}, "ground_state": {"method": "r²SCAN", "program": "dft", "energy_above_hull_meV_per_atom": 21, "magnetic_order": "none"}, "notes_on_the_results": {"notes": ["ε∞ is 3.73 and ε₀ is 10.8, and 1/ε∞ − 1/ε₀, as a mean over directions, is 0.174. The longitudinal polar modes that screen most lie between 17 and 112 meV. One mean stands for them only roughly.", "Electrons, at Γ: the conductivity mass is 0.80, and α uses ⟨√m⟩² = 0.86. Summed over the polar modes, α is 2.71, and with a mean phonon of 54 meV the length √(ħ/2mω) is 9.0 Å. The polaron is bound by 152 meV, and its mass is 1.5.", "Holes, at Γ: the conductivity mass is 1.6, and α uses ⟨√m⟩² = 1.6. Summed over the polar modes, α is 3.71, and with a mean phonon of 54 meV the length √(ħ/2mω) is 6.6 Å. The polaron is bound by 212 meV, and its mass is 3.8.", "The remaining notes are on the crystal's structure and ground state.", "Without spin–orbit coupling, a wide gap in r²SCAN of an oxide of Bi is typically within about 10% of the measured edge of absorption."]}, "run_times": {"this_property": ["r²SCAN DFPT Γ-point phonons, permittivity and Born charges with their ground state (28 atoms, 48 k-points): 8.4 min on 16 vCPUs (AMD EPYC).", "r²SCAN single point with band energies (28 atoms, 48 k-points, bands at 49 k-points): 27 s on 16 vCPUs (Intel Xeon).", "Together these used 2.4 vCPU-hours."]}}